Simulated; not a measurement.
{"formula": "SrIn4Se7", "space_group": "Pmn2_1", "property": "relaxed structure and formation energy", "method": {"name": "r²SCAN+rVV10", "program": "dft"}, "notes": ["A learned potential took the relaxation's first steps, and DFT finished it. No distortion of lower symmetry was looked for, except any that an order of spins or orbitals brings, so the crystal may be unstable against one.", "The hull is built from a list of measured and predicted phases of these elements, in the same method. Most of those were relaxed by a learned potential and then loosely by DFT, which in a few left the potential's cell as it was.", "A label such as In1 counts that element's sites, in the structure's order.", "The formation energy is relative to fcc Sr (ferromagnetic in r²SCAN+rVV10, unlike the real metal; the moments lower that metal by about 8 meV per Sr atom), fcc In and trigonal Se.", "Our list of phases has no other structure of this formula, so none was compared.", "The gap in r²SCAN+rVV10 is typically 20 to 30% too narrow, by our tests."], "values": {"formation_energy_eV_per_atom": -0.917, "energy_above_hull_meV_per_atom": 67, "cohesive_energy_eV_per_atom": 3.54, "band_gap_eV": 1.66, "gap_is_direct": false, "least_direct_gap_eV": 1.67, "density_g_per_cm3": 5.01, "volume_Å3_per_atom": 30.36, "magnetic_order": "none", "dimensions_of_bonding": 3, "is_polar": true, "nearest_neighbours_Å": {"In–Se": 2.55, "Sr–Se": 3.14}, "neighbours": {"Sr": "8 Se (5 at 3.14 to 3.32 and 3 at 4.04 to 4.14 Å) and 2 In at 4.01 Å [4 more Se at 4.62 to 4.65 Å]", "In1 and In2": "4 Se at 2.55 to 2.65 Å [InSe₄ tetrahedron, angles 98 to 132°]", "Se1, Se2 and Se3": "2 In at 2.55 to 2.60 Å (99 to 103° apart) and 1 Sr at 3.14 to 3.32 Å", "Se4": "3 In (1 at 2.63, 1 at 2.64 and 1 at 2.65 Å) and 1 Sr at 4.04 Å"}, "shortest_distances_of_other_pairs_Å": {"In–In": 3.9}, "lowest_mixture_of_other_formulas": [{"formula": "SrIn2Se4", "space_group": "Fddd", "share_of_atoms": 0.583, "formation_energy_eV_per_atom": -1.206, "structure_is_from": "the Materials Project"}, {"formula": "In2Se3", "space_group": "I4_1/amd", "share_of_atoms": 0.417, "formation_energy_eV_per_atom": -0.674, "structure_is_by_analogy": true}], "energy_above_that_mixture_meV_per_atom": 67}, "structure": {"cell": {"a": 16.383, "b": 6.83, "c": 6.511}, "sites": [["Sr", "2a", 0, 0.0891, 0], ["In", "4b", 0.1203, 0.65, 0.2748], ["In", "4b", 0.2499, 0.8291, 0.7811], ["Se", "2a", 0, 0.8542, 0.4142], ["Se", "4b", 0.1081, 0.708, 0.8819], ["Se", "4b", 0.1071, 0.2888, 0.3781], ["Se", "4b", 0.2368, 0.204, 0.8766]], "relaxed_in": "r²SCAN+rVV10", "before_relaxation": {"source": "a calculated one from the Alexandria database", "space_group": "Pmn2_1", "cell": {"a": 16.681, "b": 7.011, "c": 6.786}, "sites": [["Sr", "2a", 0, 0.0793, 0], ["In", "4b", 0.1209, 0.6479, 0.2288], ["In", "4b", 0.2484, 0.8357, 0.7379], ["Se", "2a", 0, 0.8357, 0.3807], ["Se", "4b", 0.1078, 0.7228, 0.8504], ["Se", "4b", 0.1102, 0.2901, 0.3296], ["Se", "4b", 0.2401, 0.2027, 0.8441]]}}, "notes_on_the_results": {"notes": ["Through its 8 Se, Sr shares edges with 6 In, and corners with 2 Sr and 6 In. Through its 4 Se, In1 shares an edge with 1 Sr, and corners with 3 Sr and 5 In (In–Se–In 99 to 104°). Through its 4 Se, In2 shares edges with 2 Sr, and corners with 6 In (In–Se–In 98 to 104°).", "No moments survive from a start with parallel spins.", "The band gap is indirect, from a point near k = (0.33, 0, 0) to Γ. At their nearest, the two edges' k-points lie 0.13 Å⁻¹ apart. The least direct gap lies at Γ. Here k is in the reciprocal axes of the conventional cell."], "on_the_method": {"known_error": "On compounds with a large volume per atom in our tests, it missed measured formation enthalpies by 0.06 eV per atom and volumes by 1.7% on average. Its competing phases and elements may have used any of our builds. Put on one zero, their energies agreed within 0.13 meV per atom in nine of ten, but about one magnetic run in fifty ended in another state."}}, "run_times": {"relaxation_and_ground_state": ["The learned potential PET-MAD, first guess at the structure, which DFT may not use (24 atoms): 17 s on 4 vCPUs (AMD EPYC).", "r²SCAN+rVV10 single point, 2 runs (24 atoms): 21 s (60 k-points) and 34 s (18 k-points, spin-polarised) on 16 vCPUs (Intel Xeon).", "r²SCAN+rVV10 relaxation (24 atoms, 18 k-points, 6 steps): 35 s on 16 vCPUs (Intel Xeon).", "r²SCAN+rVV10 single point with band energies, 3 runs (24 atoms, 18 k-points): from 11 s (bands at 8 k-points) to 62 s (bands at 36 k-points) on 16 vCPUs, summing to 93 s.", "Together these used 50 vCPU-minutes."]}}